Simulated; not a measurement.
{"formula": "Pd4Au3Ge", "space_group": "I4/mmm", "property": "optical response and colour of a metal", "method": {"name": "r²SCAN", "program": "dft", "known_error": "In our tests on 21 metals, its reflectance near 633 nm missed the measured one by 4 percentage points in the median, but by 19 to 28 in copper, TiN and AuAl₂, and in an earlier test by 38 in VN."}, "notes": ["The spectrum is that of independent particles, without local fields or spin–orbit coupling. The free electrons' damping isn't calculated, but taken as 0.1 eV. The transitions between bands are smeared by 0.1 eV, and their lifetimes, which would smooth peaks and dips, are left out.", "A reflectance is a flat surface's at normal incidence, and the colour is that of its mirror reflection in daylight. They and ε are means over polarisations. The film is free-standing and has that mean ε, and the sunlight is AM1.5G. The sphere is far smaller than the wavelength, and a value for a range is a mean over photon energy.", "r²SCAN puts the filled d bands of Au too high, so any transitions from them begin too low, in a true metal by some tenths of an eV.", "The lowest plasmon is taken as the first energy at which ε₁ rises through zero with an ε₂ under 2, or under 5 if that zero is sharp."], "structure": {"cell": {"a": 4.213, "c": 14.319}, "sites": [["Pd", "8g", 0, 0.5, 0.1174], ["Au", "2a", 0, 0, 0], ["Au", "4e", 0, 0, 0.249], ["Ge", "2b", 0, 0, 0.5]], "relaxed_in": "r²SCAN", "starting_structure": "a calculated one from the Alexandria database"}, "values": {"unscreened_plasma_energy_of_free_electrons_eV": 5.15, "least_unscreened_plasma_energy_over_polarisations_eV": 4.97, "polarisation_of_plasmon_and_onset": "none, as they are those of the mean ε", "lowest_plasmon_eV": null, "interband_onset_eV": null, "reflectance_percent": {"450 nm": 52, "550 nm": 58, "633 nm": 61, "650 nm": 62}, "permittivity_at_633_nm": {"ε1": -6.9, "ε2": 18}, "interband_ε2": {"0.5 eV": 63, "0.75 eV": 46, "1 eV": 44, "1.25 eV": 34, "1.5 eV": 23, "2 eV": 17, "3 eV": 10, "5 eV": 6.5}, "plasmonic_quality_−ε1/ε2_at_633_nm": 0.39, "colour_CIELAB": {"L*": 81, "a*": 0, "b*": 5, "C*": 5}, "sunlight_absorbed_by_an_opaque_piece_percent": 35, "daylight_through_a_10_nm_film_percent": 27, "width_of_hyperbolic_range_eV": 0.0, "absorption_of_a_small_sphere_in_water_um2_per_um3": {"400 to 700 nm": 20, "700 to 1350 nm": 4.5}, "mean_interband_ε2_from_800_to_2500_nm": 39}, "ground_state": {"method": "r²SCAN", "program": "dft", "energy_above_hull_meV_per_atom": 70, "magnetic_order": "none"}, "notes_on_the_results": {"notes": ["The free electrons' plasma energy is 5.15 eV (5.0 across c and 5.5 along c). The mean ε₁ first rises through zero at 5.75 eV, but with an ε₂ of 5.8 that is too damped to count as a plasmon. The mean ε has no plasmon up to 24 eV.", "The mean ε₂ of the transitions between bands is already over 1 at 0.3 eV, the lowest energy that is looked at, so no onset is given.", "The absorption of a small sphere of it in water has no strong, clear peak between 0.5 and 5 eV, but rises to 64 μm² per μm³ by 5 eV. The sphere's plasmon needs ε₁ near −3.5 and a small ε₂.", "From 4.62 eV to 5.35 eV, ε₁ is negative for one polarisation and positive for another, and that is the widest of several such stretches. But to count as hyperbolic it has to be larger in size than ε₂ in both, and no such range is 0.05 eV wide. Within that stretch it comes nearest at 5.08 eV, where ε is −0.48 + 6.5i across c and 0.50 + 6.4i along c."]}, "run_times": {"this_property": ["r²SCAN single point with independent-particle optics (8 atoms, 512 k-points, 133 bands, k·p interpolation between the k-points): 89 s on 4 vCPUs (AMD EPYC)."]}}